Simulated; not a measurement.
{"property": "adsorption energy", "adsorbate": "SiH2(NHtBu)2", "adsorbate_name": "bis(tert-butylamino)silane", "adsorbate_formula": "C8H22N2Si", "surface": "TiN(111), with a full layer of NH in the places of the next N", "series": ["Adsorption of the disubstituted silanes, SiH2X2, on TiN(111), with a full layer of NH in the places of the next N, changing the group X", "Adsorption of SiH2(NHtBu)2 on NHx-ended nitrides, changing the nitride", "Adsorption of SiH2(NHtBu)2 on TiN(111), changing how the surface is ended"], "definition": "The energy of the slab with one adsorbate, less those of the relaxed clean slab and the free adsorbate, so that a negative one means binding. It has no zero-point, thermal or spin–orbit term.", "method": "Plane-wave PAW DFT, with a dipole correction and Gaussian smearing of 0.2 eV, extrapolated to none. r²SCAN+rVV10 relaxed the slabs at a cutoff of 570 eV with a shifted 2×2 mesh, and their energies are single points with a shifted 3×3 mesh. rev-vdW-DF2 and vdW-DF2 each relaxed the lowest structure and its references again, with no search of its own (so a looser form may be lower in it) and with the slab scaled to its own lattice, at 510 eV (570 for vdW-DF2). The free adsorbate is in a box, at Γ with 0.01 eV of smearing, relaxed from a conformer that the learned potential OrbMol chose. The DFT code's cutoffs are the middle of a smooth edge, and its single points have its search for lower electronic states. The slab's runs have no spin.", "slab": "The slab was cut from the bulk crystal, with 7 atomic layers, of which 4 are Ti. The lowest 3 are held at the bulk's places. A held layer of O covers its back. Its pattern was then repeated in a wider cell. Its cell has 76 Ti, 76 N, 19 H and 19 O, and one adsorbate on one side, which is 0.68 per nm².", "search": "The learned potential PET-MAD with D3 and another learned potential proposed poses from 240 starts and 48 further moves. DFT took a few steps in 10 trials, and went on to relax 3. The search was for the whole molecule, and didn't look for its reactions, whose products may lie much lower. Starts were put in contact, so a barrier may lie between the gas and a structure here.", "known_errors": "This sort of face wasn't checked against measurements. On others r²SCAN+rVV10 mostly bound small adsorbates too strongly, with mean errors of 23% for atoms, radicals and CO on bare metals, 31% for other molecules there and 41% on bare conducting compounds. Against the RPA on its own structures, on Cu, Ru, Mo and TiN, r²SCAN+rVV10 bound molecules more strongly by 0.42 eV on average (44%, in 38 cases), and atoms and radicals by 0.45 eV (12%, in 17). rev-vdW-DF2 did so by 21% and 13%. In 70 random cases, two searches that were at least as thorough as this one differed by over 0.05 eV in five (by up to 1.2 eV, or about 50%), and in a sixth only one of them found a minimum with the molecule whole. So a lower structure is missed in a few per cent or more. In 25 cases, 1.3 to 2 times the area moved the energy by 0.02 eV on average (1%), and 0.19 at most. On ten metallic faces two more held layers moved CO's and O's energies by 0.06 eV on average (2%), and by 0.13 at most.", "notes": ["The full, ordered layer is an idealised ending."], "adsorption_energy_eV": {"r²SCAN+rVV10": -0.87, "rev-vdW-DF2": -0.75, "vdW-DF2": -0.75}, "agreement": "The 3 functionals agree on the sign. They span 0.12 eV, or 14% of r²SCAN+rVV10's value.", "log10_of_the_desorption_rate_per_s": {"about": "Only an estimate, which takes the binding energy for the barrier. Its prefactor of 1e16 per second is assumed, and could be off by two or three powers of ten. Each 0.1 eV of error in the energy is about another, and r²SCAN+rVV10 mostly binds too strongly, so the true rate is probably higher, and may lie outside the range. A reaction may come first.", "150 °C": {"r²SCAN+rVV10": 6, "range_over_the_functionals": [6, 7]}, "300 °C": {"r²SCAN+rVV10": 8, "range_over_the_functionals": [8, 9]}}, "in_r²SCAN+rVV10": {"geometry": {"about": "A bond here is a distance within 0.4 Å of the sum of two covalent radii, or 0.3 Å with H.", "binding": "No atom of it is within bonding distance of the surface, and it has no ordinary hydrogen bond.", "pair_that_comes_nearest_to_a_bond_ang": {"adsorbate H to surface H": 2.03}, "height_of_its_lowest_N_over_the_outermost_N_ang": 3.18, "largest_move_in_the_slab_but_for_H_ang": {"Ti": 0.03}, "shortest_distance_to_its_periodic_images_ang": 4.15}, "parts_of_the_energy_eV": {"straining_the_slab": 0.04, "straining_the_adsorbate": 0.09, "between_its_periodic_images_without_the_slab": -0.01, "joining_the_two_in_those_shapes": -0.99}, "rVV10's_term_within_the_whole_eV": -0.68, "bader_charges_e": {"net_on_the_adsorbate's_atoms": 0.01}, "dipole_of_the_free_adsorbate_debye": 1.26, "work_function_clean_and_covered_eV": [2.49, 2.73], "other_relaxed_structures": [{"binding": "No atom of it is within bonding distance of the surface, and it has no ordinary hydrogen bond.", "energy_from_the_same_zero_eV": -0.82}], "structure": {"about": "In Å, from the slab's nearest atom, with z along the outward normal.", "cell_ang": [[13.02, 0.0, 0.0], [-6.51, 11.276, 0.0], [0.0, 0.0, 34.0]], "adsorbate": ["Si 0.99 -1.43 2.56", "H 0.55 -1.37 3.98", "H -0.18 -1.09 1.71", "C 3.89 1.44 2.50", "C 3.46 0.00 2.79", "C 3.35 -0.21 4.29", "C 4.51 -0.97 2.21", "N 2.14 -0.22 2.17", "H 4.86 1.65 2.95", "H 3.97 1.60 1.42", "H 3.15 2.14 2.90", "H 3.06 -1.24 4.53", "H 4.32 -0.03 4.77", "H 2.61 0.46 4.73", "H 5.50 -0.78 2.65", "H 4.58 -0.86 1.13", "H 4.22 -2.00 2.43", "H 2.04 0.22 1.27", "C 1.14 -4.24 4.39", "C 1.16 -4.30 2.86", "C -0.25 -4.65 2.34", "C 2.15 -5.38 2.42", "N 1.62 -3.02 2.31", "H 2.13 -3.97 4.77", "H 0.42 -3.51 4.75", "H 0.87 -5.21 4.80", "H -0.97 -3.89 2.67", "H -0.25 -4.67 1.25", "H -0.59 -5.62 2.71", "H 3.15 -5.16 2.80", "H 2.20 -5.43 1.33", "H 1.85 -6.36 2.79", "H 2.01 -3.14 1.38"], "nearest_atoms_of_the_slab": ["H 0.00 0.00 0.00", "H 5.32 0.66 0.00", "H 0.73 -6.02 0.00", "H 2.82 -1.22 0.00", "H 2.44 1.94 0.00", "H 3.32 -4.16 0.00", "H 5.60 -2.39 0.00", "H -2.03 -4.73 0.00", "H 0.35 -2.90 0.01", "H 3.52 -7.12 0.01", "H 4.88 3.60 0.01", "N 5.22 0.62 -1.01", "N 0.76 -5.92 -1.01", "N 2.82 -1.17 -1.01", "N 5.56 -2.36 -1.01", "H -2.30 -1.76 0.01", "N 2.47 1.80 -1.00", "N 3.17 -4.13 -1.00", "N -1.98 -4.73 -1.01", "N 0.42 -2.94 -1.00", "N 0.08 0.02 -1.01", "N 3.51 -7.10 -1.01", "N 4.88 3.59 -1.01", "N -2.32 -1.76 -1.01", "H 7.96 -0.58 0.01", "Ti 3.51 0.42 -2.05", "Ti 6.24 -0.77 -2.08", "Ti 1.45 -4.33 -2.05"]}}, "as_the_other_functionals_relaxed_it": {"rev-vdW-DF2": {"lattice_longer_by_percent": 0.1, "distance_from_its_H_to_H_ang": 2.04}, "vdW-DF2": {"lattice_longer_by_percent": 2.5, "distance_from_its_H_to_H_ang": 2.16}}, "orbital_levels_from_the_vacuum_eV": {"about": "An empty level within 1.2 eV of the vacuum is left out.", "r²SCAN+rVV10": {"free_adsorbate": {"highest_filled": -5.37}}}, "runs_below": "They are those on the slab with its adsorbate, and any that ran out of memory. The references' had like inputs, and are left out with their warnings. The first steps were stopped after six on purpose, which the DFT code can call a failure.", "run_times": ["relaxations with a learned potential, and not DFT (223 atoms): 58 s on one shared H100.", "search for poses with the learned potential PET-MAD-S 1.6.0 and D3 (223 atoms): 2,568 s on 16 vCPUs (Intel Xeon).", "run in the DFT code that needed more memory, 7 runs: 142 to 410 s each on 8 vCPUs (AMD EPYC).", "r²SCAN+rVV10 first steps from several poses in the DFT code, 3 runs (223 atoms): 1,219 to 2,967 s each on 16 vCPUs (AMD EPYC, Intel Xeon).", "r²SCAN+rVV10 relaxation, 3 runs (223 atoms): 199 to 1,088 s each on 16 vCPUs (AMD EPYC).", "r²SCAN+rVV10 single point, 3 runs (223 atoms): 373 to 1,145 s each on 32 vCPUs (AMD EPYC, Intel Xeon).", "rev-vdW-DF2 relaxation (223 atoms): 1,186 s on 16 vCPUs (AMD EPYC).", "rev-vdW-DF2 single point (223 atoms): 103 s on 32 vCPUs (AMD EPYC).", "vdW-DF2 relaxation (223 atoms): 1,210 s on 16 vCPUs (AMD EPYC).", "vdW-DF2 single point (223 atoms): 142 s on 32 vCPUs (AMD EPYC)."]}